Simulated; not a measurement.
{"material": "amorphous Ba₀.₇Sr₀.₃O₁ on GaN", "family": "amorphous insulators on GaN and silicon carbide", "design": {"channel": "GaN", "host": "Ba", "guest": "Sr", "share": 0.3, "nitrogen": 0}, "what": "one cell of amorphous Ba₀.₇Sr₀.₃O₁", "formula": "Ba32Sr14O46", "method": "Quenched from the melt with the learned potential PET-MAD, which also gave the vibrations, and relaxed with its cell in r²SCAN (our DFT code). The gap with vibrations is from one snapshot, so its difference from the gap at rest is noisy. A gap is at Γ. It passes over one filled level for every 20 anions, and up to as many empty ones that are spread over fewer than ten atoms. Our DFT code is version 0.2.0, and VASP is version 6.6.1, in our patched build r10. PET-MAD gives forces in two ways, as the gradient of its energy and by a quicker direct prediction, which needn't agree with it. This cell was quenched with the gradient, and the glasses in the method's own check against measurements with the direct forces. The optical permittivity is from r²SCAN in VASP.", "check_against_measurements": {"summary": "Barriers for holes were compared with 18 photoemission values from three groups, mostly of simple oxides on GaN. A change of insulator within one group's values was 0.63 eV off, against 1.03 eV for predicting no change, but among the metal oxides alone it was hardly better than predicting no change. Barriers for electrons failed the same check (1.6 eV off, no better than no change), and oxynitrides, the interface's own dipole and the other properties are unchecked.", "properties": {"barrier for holes": {"bar": "missed, with an error in a change of 0.63 eV, where 0.5 was allowed and predicting no change gives 1.03", "least_change_taken_as_resolved": "0.65 eV"}}, "failed": {"barrier for electrons": "an error in a change of 1.63 eV, against a bar of 0.50 and 1.60 for predicting no change"}}, "known_limit": "Against 12 measured cases on GaN and SiC, ten of this method's conduction edges were within about 0.8 eV, as often high as low. MgO's was about 3 eV too low, and that of an oxide of Al and Ti 1.5 eV too high. So a change in the barrier for electrons between insulators was no better than predicting none.", "caveats": ["By our own rule, a cell is partly crystallised if its cations' strongest Bragg peak is over half a perfect crystal's. Glassy ones have 0.15 to 0.4 of it, and some lie between.", "The hybrid's gaps of these glasses can miss those of real films by about 2 eV either way. Silica's is 9.9 eV against a measured 8.9 (Afanas'ev and Stesmans, 2000), and MgO's barriers on GaN are 2.3 eV for holes and 0.1 for electrons, against a measured 1.2 and 2.8 (Supardan and colleagues, 2019)."], "quench_ps": 13.8, "partly_crystallised": false, "density_g_cm3": 4.988, "optical_permittivity_zz": 3.633, "gap_ev": {"r2scan": 2.323, "hse06": 3.183, "dielectric_dependent_pbe0": 4.104, "dielectric_dependent_pbe0_with_vibrations": 4.035}, "cations": {"Ba": {"anions_around": 4.75, "median_bond_angstrom": 2.646}, "Sr": {"anions_around": 5.071, "median_bond_angstrom": 2.497}}, "largest_force_left_ev_angstrom": 0.128, "structure_from_learned_potential": {"lattice_angstrom": [[12.955, 0.0, 0.0], [0.0, 12.955, 0.0], [0.0, 0.0, 12.955]], "sites_fractional": [["Ba", 0.7013, 0.5336, 0.7546], ["Ba", 0.1989, 0.4417, 0.4734], ["O", 0.0122, 0.1965, 0.7078], ["O", 0.5899, 0.7538, 0.935], ["Ba", 0.0156, 0.6201, 0.7946], ["Sr", 0.7848, 0.381, 0.4378], ["Ba", 0.9208, 0.8319, 0.0526], ["O", 0.2835, 0.0887, 0.7466], ["Ba", 0.2905, 0.0841, 0.9512], ["Ba", 0.3923, 0.4879, 0.6882], ["O", 0.3847, 0.5075, 0.4876], ["O", 0.684, 0.2054, 0.1692], ["Ba", 0.7239, 0.3, 0.9775], ["Sr", 0.6334, 0.2796, 0.6186], ["Sr", 0.8696, 0.2088, 0.2595], ["O", 0.5744, 0.6018, 0.2701], ["O", 0.4947, 0.1045, 0.957], ["Ba", 0.1115, 0.7212, 0.3357], ["O", 0.425, 0.1726, 0.3115], ["O", 0.0758, 0.9528, 0.9441], ["Sr", 0.9077, 0.9058, 0.3183], ["O", 0.7698, 0.9811, 0.9268], ["O", 0.3399, 0.8414, 0.9013], ["O", 0.4301, 0.8242, 0.3875], ["O", 0.2641, 0.4005, 0.2931], ["O", 0.8623, 0.6734, 0.6808], ["O", 0.5988, 0.3515, 0.4262], ["O", 0.8379, 0.4131, 0.2554], ["Sr", 0.8727, 0.309, 0.7374], ["O", 0.9566, 0.9971, 0.4744], ["Ba", 0.4856, 0.9055, 0.0149], ["Ba", 0.3648, 0.9777, 0.2882], ["Ba", 0.6229, 0.401, 0.2142], ["Ba", 0.0244, 0.1663, 0.4972], ["Ba", 0.7313, 0.0133, 0.1108], ["Ba", 0.4399, 0.3257, 0.8861], ["O", 0.7866, 0.8165, 0.1973], ["O", 0.8926, 0.3758, 0.9064], ["O", 0.7126, 0.4843, 0.0471], ["Ba", 0.092, 0.3241, 0.9485], ["O", 0.172, 0.1926, 0.0684], ["Ba", 0.7217, 0.7554, 0.5668], ["Ba", 0.9322, 0.0487, 0.8319], ["O", 0.8487, 0.9407, 0.6978], ["O", 0.8048, 0.1953, 0.4427], ["Sr", 0.0839, 0.0273, 0.1166], ["Sr", 0.5776, 0.5382, 0.4715], ["O", 0.9074, 0.6788, 0.9393], ["O", 0.5983, 0.8649, 0.706], ["Ba", 0.2233, 0.2186, 0.2546], ["Ba", 0.5092, 0.9194, 0.5477], ["O", 0.2857, 0.9651, 0.1162], ["O", 0.2532, 0.3644, 0.8342], ["O", 0.2543, 0.2569, 0.5302], ["O", 0.0551, 0.5468, 0.4045], ["O", 0.7154, 0.2257, 0.7856], ["O", 0.7795, 0.4153, 0.6206], ["Sr", 0.1882, 0.2411, 0.7095], ["O", 0.5828, 0.6227, 0.6368], ["Ba", 0.6107, 0.8225, 0.2888], ["Sr", 0.7861, 0.0356, 0.5482], ["O", 0.7528, 0.5866, 0.4385], ["Ba", 0.555, 0.5831, 0.0247], ["Ba", 0.6162, 0.1317, 0.3708], ["Sr", 0.4999, 0.1758, 0.1318], ["O", 0.0572, 0.8422, 0.1957], ["Sr", 0.8938, 0.5155, 0.0239], ["O", 0.0444, 0.2478, 0.3215], ["O", 0.4729, 0.3608, 0.0815], ["Sr", 0.3925, 0.1602, 0.6178], ["Ba", 0.7808, 0.6188, 0.2586], ["O", 0.465, 0.3159, 0.6752], ["Ba", 0.4779, 0.7338, 0.7852], ["O", 0.5398, 0.9822, 0.1985], ["Ba", 0.2001, 0.9008, 0.7889], ["O", 0.1199, 0.7466, 0.7125], ["O", 0.5689, 0.1065, 0.5728], ["O", 0.5126, 0.5106, 0.8471], ["O", 0.9082, 0.0466, 0.1784], ["Ba", 0.3903, 0.6427, 0.3317], ["Ba", 0.7596, 0.8068, 0.8339], ["Ba", 0.6244, 0.0538, 0.8046], ["Ba", 0.9892, 0.8462, 0.5978], ["O", 0.0806, 0.4711, 0.0648], ["Ba", 0.2128, 0.7938, 0.0582], ["Sr", 0.9159, 0.591, 0.5163], ["O", 0.2686, 0.6564, 0.1837], ["O", 0.6791, 0.921, 0.4448], ["Sr", 0.41, 0.3288, 0.4152], ["Ba", 0.2775, 0.4778, 0.1134], ["O", 0.9418, 0.7532, 0.4314], ["Ba", 0.032, 0.4293, 0.2527]]}, "structure_after_r2scan": {"lattice_angstrom": [[13.013, -0.242, 0.419], [-0.242, 13.11, 0.213], [0.419, 0.213, 12.428]], "sites_fractional": [["Ba", 0.6977, 0.5082, 0.7567], ["Ba", 0.1682, 0.4516, 0.4997], ["O", 0.086, 0.2925, 0.6037], ["O", 0.5833, 0.7875, 0.9594], ["Ba", 0.9855, 0.627, 0.8054], ["Sr", 0.7969, 0.3959, 0.403], ["Ba", 0.9211, 0.8366, 0.0508], ["O", 0.3049, 0.042, 0.7182], ["Ba", 0.2469, 0.0847, 0.9181], ["Ba", 0.4131, 0.4418, 0.6717], ["O", 0.3729, 0.4974, 0.4881], ["O", 0.6664, 0.1929, 0.1679], ["Ba", 0.687, 0.2475, 0.9132], ["Sr", 0.6789, 0.2763, 0.6072], ["Sr", 0.8506, 0.2087, 0.2229], ["O", 0.5207, 0.6263, 0.28], ["O", 0.5266, 0.1163, 0.9299], ["Ba", 0.0927, 0.7267, 0.367], ["O", 0.4179, 0.151, 0.3246], ["O", 0.0814, 0.9242, 0.9308], ["Sr", 0.8784, 0.9152, 0.3267], ["O", 0.7997, 0.9671, 0.9341], ["O", 0.3198, 0.8215, 0.9091], ["O", 0.4195, 0.8561, 0.4379], ["O", 0.2207, 0.3591, 0.3414], ["O", 0.8283, 0.6713, 0.6976], ["O", 0.6077, 0.3516, 0.414], ["O", 0.8476, 0.407, 0.2013], ["Sr", 0.9271, 0.3259, 0.7051], ["O", 0.9673, 0.0075, 0.4727], ["Ba", 0.4604, 0.9251, 0.9968], ["Ba", 0.3368, 0.9817, 0.3069], ["Ba", 0.6252, 0.3799, 0.1944], ["Ba", 0.0247, 0.1849, 0.4353], ["Ba", 0.7097, 0.9929, 0.1099], ["Ba", 0.4538, 0.3879, 0.946], ["O", 0.7607, 0.8117, 0.1983], ["O", 0.9545, 0.4368, 0.8528], ["O", 0.6733, 0.4326, 0.9856], ["Ba", 0.1303, 0.3521, 0.9094], ["O", 0.0791, 0.1689, 0.9394], ["Ba", 0.6915, 0.7672, 0.5734], ["Ba", 0.9403, 0.0543, 0.8317], ["O", 0.8223, 0.9275, 0.6955], ["O", 0.8185, 0.21, 0.4244], ["Sr", 0.0552, 0.0712, 0.1143], ["Sr", 0.5723, 0.5338, 0.4492], ["O", 0.8603, 0.6583, 0.9782], ["O", 0.5731, 0.8503, 0.7102], ["Ba", 0.2502, 0.2514, 0.1866], ["Ba", 0.4573, 0.9548, 0.5989], ["O", 0.257, 0.0279, 0.1197], ["O", 0.3058, 0.283, 0.8265], ["O", 0.3856, 0.2742, 0.5888], ["O", 0.0224, 0.5386, 0.3939], ["O", 0.7995, 0.187, 0.7478], ["O", 0.8101, 0.4189, 0.6051], ["Sr", 0.2316, 0.205, 0.6658], ["O", 0.5664, 0.5885, 0.6466], ["Ba", 0.5888, 0.8308, 0.3105], ["Sr", 0.7945, 0.0514, 0.5473], ["O", 0.7484, 0.5745, 0.4134], ["Ba", 0.6052, 0.6389, 0.0807], ["Ba", 0.6055, 0.13, 0.3876], ["Sr", 0.4891, 0.1494, 0.1341], ["O", 0.027, 0.823, 0.2111], ["Sr", 0.8482, 0.4761, 0.0129], ["O", 0.044, 0.2169, 0.23], ["O", 0.4424, 0.3322, 0.1398], ["Sr", 0.4578, 0.184, 0.7448], ["Ba", 0.847, 0.6561, 0.2624], ["O", 0.5763, 0.3336, 0.764], ["Ba", 0.4618, 0.7077, 0.8252], ["O", 0.5049, 0.9637, 0.1906], ["Ba", 0.1994, 0.8638, 0.7723], ["O", 0.1046, 0.7266, 0.6676], ["O", 0.5971, 0.1067, 0.6118], ["O", 0.4522, 0.5712, 0.9846], ["O", 0.882, 0.037, 0.1703], ["Ba", 0.3634, 0.676, 0.3959], ["Ba", 0.7573, 0.789, 0.8524], ["Ba", 0.6609, 0.0098, 0.7851], ["Ba", 0.9691, 0.8473, 0.5967], ["O", 0.1957, 0.4166, 0.0794], ["Ba", 0.201, 0.8281, 0.0894], ["Sr", 0.8865, 0.587, 0.5317], ["O", 0.2496, 0.6959, 0.2383], ["O", 0.7002, 0.9456, 0.4263], ["Sr", 0.4021, 0.3209, 0.4048], ["Ba", 0.3301, 0.5336, 0.1552], ["O", 0.9013, 0.7561, 0.4383], ["Ba", 0.053, 0.4203, 0.2306]]}, "run_times": ["r²SCAN and HSE06 on the channel's crystal in our DFT code (4 atoms): 11 s on 16 vCPUs (Intel Xeon).", "melt and quench of the insulator on the channel with PET-MAD, 10 runs (277 atoms): 1,008 to 3,112 s each on 16 vCPUs (AMD EPYC).", "r²SCAN relaxation of the stack in our DFT code, 10 runs (367 atoms): 576 to 1,759 s each on 16 vCPUs (AMD EPYC, Intel Xeon).", "melt, quench and vibrations of the glass with PET-MAD, on its energy's gradient, 6 runs (92 atoms): 1,599 to 2,182 s each on 4 vCPUs (Intel Xeon).", "r²SCAN relaxation of the glass in our DFT code, 6 runs (92 atoms): 486 to 1,267 s each on 16 vCPUs (AMD EPYC, Intel Xeon).", "levels of the glass in our DFT code, once with HSE06 and twice with dielectric-dependent PBE0, 6 runs (92 atoms): 263 to 602 s each on 16 vCPUs (AMD EPYC, Intel Xeon)."]}